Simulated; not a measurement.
{"formula": "C12H6KN4O2S", "space_group": "P2_1/m", "property": "surface energy and band edges", "of": {"face": "(0 1 0)", "termination": "O, with KC12N4H6S at 1.21 Å beneath it as cut"}, "method": {"name": "r²SCAN+rVV10 on a slab, with HSE06 for the band edges that are marked so", "program": "dft", "known_error": "Magnets with a gap are untested, and on ten faces of other crystals ionisation energies were on average 0.8 eV too low in r²SCAN and 0.4 eV off in HSE06, and up to 1.7 and 1.1 too low."}, "notes": ["The slab was started in the crystal's magnetic order, and no other was tried at the face.", "Layers, chains or molecules can stay where the learned potential left them, with forces under the limit, so the outer atoms' moves are unsure.", "The cut breaks 2.3 K–N (3.32 Å) and 2.3 K–O (2.73 Å) bonds per nm², for the two new faces together.", "The slab's atoms weren't shaken in DFT, so any distortion that orders the orbitals at the face may have been missed. In our tests with a U on six faces whose ions have a choice of orbitals, shaking lowered two surface energies, by 12 and 23%.", "The slab is bare and stoichiometric. A learned potential (PET-OMat) chose its cut and starting positions, from which r²SCAN+rVV10 relaxed it, with its middle held. A reconstruction may have been missed.", "The remaining notes are on the crystal's structure and ground state.", "r²SCAN+rVV10 can choose the wrong magnetic order, or give one to a crystal that really has none."], "caution": "The crystal's structure or ground state is in some doubt; see the notes after the results.", "structure": {"cell": {"a": 9.536, "b": 6.463, "c": 9.754, "beta": 108.87}, "sites": [["K", "2e", 0.1414, 0.25, 0.1311], ["C", "2e", 0.2419, 0.25, 0.53], ["C", "2e", 0.3177, 0.25, 0.6791], ["C", "2e", 0.458, 0.25, 0.4734], ["C", "2e", 0.4701, 0.25, 0.7252], ["C", "2e", 0.5114, 0.25, 0.1214], ["C", "2e", 0.5313, 0.25, 0.3625], ["C", "2e", 0.5439, 0.25, 0.6221], ["C", "2e", 0.6648, 0.25, 0.1506], ["C", "2e", 0.688, 0.25, 0.4029], ["C", "2e", 0.7018, 0.25, 0.6625], ["C", "2e", 0.7538, 0.25, 0.2936], ["C", "2e", 0.7738, 0.25, 0.5532], ["O", "4f", 0.0421, 0.0634, 0.8456], ["N", "2e", 0.309, 0.25, 0.4298], ["N", "2e", 0.4461, 0.25, 0.2229], ["N", "2e", 0.7954, 0.25, 0.7985], ["N", "2e", 0.9214, 0.25, 0.6052], ["H", "2e", 0.1217, 0.25, 0.492], ["H", "2e", 0.2558, 0.25, 0.7546], ["H", "2e", 0.4367, 0.25, 0.0101], ["H", "2e", 0.5358, 0.25, 0.8387], ["H", "2e", 0.7127, 0.25, 0.0638], ["H", "2e", 0.8734, 0.25, 0.3229], ["S", "2e", 0.9616, 0.25, 0.7813]], "relaxed_in": "r²SCAN+rVV10", "starting_structure": "a measured one from the Crystallography Open Database", "slab": {"atoms": 156, "thickness_A": 19.4, "surface_cell": {"a": 9.54, "b": 9.75, "gamma": 108.9}}}, "values": {"surface_energy_J_per_m2": 0.16, "ionisation_energy_eV": 4.89, "electron_affinity_eV": 4.49, "ionisation_energy_hse06_eV": 5.18, "electron_affinity_hse06_eV": 4.19, "tensile_surface_stress_averaged_over_directions_N_per_m": -0.1, "outer_atoms_move_out_from_slab_middle_A": {"O": -0.22}}, "ground_state": {"method": "r²SCAN+rVV10", "program": "dft", "energy_above_hull_meV_per_atom": 251, "magnetic_order": "ferromagnetic", "kind_of_order_is_decided_in_this_method": false}, "notes_on_the_results": {"notes": ["The remaining notes are on the crystal's structure and ground state.", "The magnetic order is undecided, since a rougher run with opposed spins, which are slight within the atomic spheres, ended near or below parallel spins and wasn't followed up.", "In r²SCAN+rVV10, a gap as narrow as this crystal's is often half the real one, or less."]}, "run_times": {"this_property": ["The learned potential PET-OMat, first guess at the structure, which DFT may not use (52 atoms): 27 s on 4 vCPUs (AMD EPYC).", "The learned potential PET-OMat, screening and relaxations of candidate slabs, 6 runs: from 9 s (at most 96 atoms) to 34 min (at most 200 atoms, 12 faces) on 16 vCPUs (AMD EPYC), summing to 45 min.", "r²SCAN+rVV10 relaxation in a fixed cell, 6 runs (spin-polarised, cell with vacuum): from 90 s (104 atoms, 8 k-points, 5 steps) to 4.0 min (156 atoms, 9 k-points, 13 steps) on 16 vCPUs (AMD EPYC), summing to 15 min.", "r²SCAN+rVV10 single point, 12 runs (spin-polarised): from 17 s (52 atoms, 60 k-points) to 1.8 min (156 atoms, 15 k-points, cell with vacuum) on 16 vCPUs (AMD EPYC), summing to 10 min.", "r²SCAN+rVV10 single point with band energies, 5 runs (spin-polarised): from 16 s (52 atoms, 18 k-points, bands at 1 k-point) to 3.2 min (156 atoms, 9 k-points, bands at 14 k-points, cell with vacuum) on 16 vCPUs (AMD EPYC), summing to 8.2 min.", "HSE06 single point (52 atoms, 18 k-points, spin-polarised): 46 s on 32 vCPUs (AMD EPYC).", "HSE06 single point, 3 runs (104 atoms, spin-polarised, cell with vacuum): from 3.4 min (4 k-points) to 6.0 min (6 k-points) on 16 vCPUs (AMD EPYC), summing to 14 min.", "Together these used 25 vCPU-hours.", "These runs were for 3 cuts of its faces together."]}}